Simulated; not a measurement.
{"formula": "LaTa7O19", "space_group": "P-6c2", "property": "Seebeck coefficient against doping and temperature", "of": {"carriers": "holes"}, "method": {"name": "Boltzmann equation at a constant relaxation time, on r²SCAN's bands with spin–orbit coupling", "program": "The DFT code and BoltzTraP2 26.3.1", "known_error": "In our only tests with gaps over 1 eV in r²SCAN, on three oxides and TiCoSb, whose gaps reach 2.2 eV, it fell short of all 14 measured coefficients, typically by a third."}, "notes": ["BoltzTraP2 interpolated the bands from 56 k-points that symmetry leaves distinct, and misses further points near the edges by about 3 meV.", "Each mass is that of one parabolic band with as many holes and the same conductivity or Seebeck coefficient.", "The values without an axis are for grains of all orientations side by side.", "While one sign of carrier conducts, the coefficient depends on how the relaxation time changes with energy, and not on its length. The second set of values has scattering in proportion to the density of states, which in doped crystals missed measurements by more, nearly always falling short, and sometimes had the wrong sign.", "Doping only moves the Fermi level in the static crystal's bands, which is crude at 10²¹ per cm³. Phonon drag and polarons are left out, and whether the crystal can be so doped or so heated isn't calculated.", "The remaining notes are on the crystal's structure and ground state.", "In a wide-gap oxide of Ti, V, Nb, Ta, Mo or W, the gap in r²SCAN is typically 0 to 15% below the measured edge of absorption, by our tests.", "With spin–orbit coupling a gap in r²SCAN is usually too narrow, so it needn't be nearer the real one than the gap without."], "caution": "Some of these results are doubtful; see the notes after them.", "structure": {"cell": {"a": 6.243, "c": 20.029}, "sites": [["La", "2a", 0, 0, 0], ["Ta", "2c", "1/3", "2/3", 0], ["Ta", "12l", 0.0265, 0.3351, 0.1563], ["O", "4g", 0, 0, 0.1327], ["O", "4h", "1/3", "2/3", 0.1681], ["O", "6k", 0.0425, 0.2905, 0.25], ["O", "12l", 0.0977, 0.3888, 0.0575], ["O", "12l", 0.4206, 0.0877, 0.6538]], "relaxed_in": "r²SCAN", "starting_structure": "a calculated one from the Materials Project"}, "values": {"net_doping_per_cm3": [1e+18, 1e+19, 1e+20, 1e+21], "seebeck_coefficient_microvolt_per_K": {"300 K": [722, 524, 328, 141], "600 K": [814, 616, 418, 228], "900 K": [873, 674, 476, 283]}, "seebeck_coefficient_with_scattering_by_density_of_states_microvolt_per_K": {"300 K": [631, 434, 240, 86], "600 K": [770, 572, 376, 198], "900 K": [838, 640, 442, 253]}, "seebeck_coefficient_by_axis_microvolt_per_K": {"a": {"300 K": [714, 516, 320, 140], "600 K": [833, 635, 437, 251], "900 K": [893, 695, 497, 303]}, "c": {"300 K": [741, 543, 344, 143], "600 K": [768, 569, 370, 165], "900 K": [796, 598, 399, 198]}}, "conductivity_over_relaxation_time_1e18_per_ohm_m_s": {"300 K": [0.0036, 0.036, 0.35, 2.7], "600 K": [0.0022, 0.022, 0.22, 2.0], "900 K": [0.002, 0.02, 0.19, 1.9]}, "conductivity_over_relaxation_time_by_axis_1e18_per_ohm_m_s": {"a": {"300 K": [0.0037, 0.037, 0.36, 2.6], "600 K": [0.0024, 0.024, 0.23, 2.2], "900 K": [0.0023, 0.023, 0.23, 2.3]}, "c": {"300 K": [0.0034, 0.034, 0.33, 2.9], "600 K": [0.0019, 0.019, 0.18, 1.6], "900 K": [0.0012, 0.012, 0.12, 1.1]}}, "fermi_level_below_the_valence_band_top_eV": {"300 K": [-0.16, -0.1, -0.04, 0.03], "600 K": [-0.38, -0.26, -0.14, -0.02], "900 K": [-0.62, -0.44, -0.26, -0.07]}, "conductivity_mass_in_electron_masses": {"300 K": [7.8, 7.8, 8.1, 10], "600 K": [13, 13, 13, 14], "900 K": [14, 14, 14, 15]}, "seebeck_mass_in_electron_masses": {"300 K": [5.9, 5.9, 5.9, 5.6], "600 K": [6.0, 6.0, 6.0, 6.1], "900 K": [6.3, 6.3, 6.3, 6.4]}, "highest_power_factor_over_relaxation_time_1e10_W_per_m_K2_s": {"300 K": 5.9, "600 K": 10, "900 K": 15}, "doping_at_that_power_factor_per_cm3": {"300 K": 6e+20, "600 K": 1e+21, "900 K": 1e+21}, "seebeck_coefficient_at_that_power_factor_microvolt_per_K": {"300 K": 186, "600 K": 228, "900 K": 283}, "gap_of_these_bands_eV": 3.57}, "ground_state": {"method": "r²SCAN", "program": "dft", "energy_above_hull_meV_per_atom": 0, "magnetic_order": "none"}, "notes_on_the_results": {"notes": ["The holes are so heavy that they may hop rather than move in bands, which the calculation assumes.", "The bands have a gap of 3.57 eV, against a gap of 3.68 eV without spin–orbit coupling. r²SCAN puts empty f bands too low and filled ones too high, so these results would be unreliable if the narrow f bands of La lay near a band edge, which this calculation doesn't tell.", "Within 0.3 eV of their top, the valence bands have maxima at Γ (one valley), at K (2 valleys, 0.01 eV lower), at A (one valley, 0.01 eV lower), at H (2 valleys, 0.04 eV lower) and further off at other points. Valleys with a barrier of under 15 meV between them count as one.", "In so long a cell, one of the valleys that are listed at Γ and A may be only another's fold along c.", "The highest power factor is sought among the dopings of 10¹⁷ to 10²¹ per cm³ that give the coefficient the carriers' own sign, and leave the Fermi level within 0.5 eV of the gap. At 600 and 900 K it is still rising at one of those limits.", "The remaining notes are on the crystal's structure and ground state.", "The ground state's band edges weren't searched for again with spin–orbit coupling, so its gap with that may be too wide."]}, "run_times": {"this_property": ["r²SCAN+SOC single point with band energies, 3 runs (54 atoms, 32 k-points): from 87 s (bands at 14 k-points) to 2.7 min (bands at 60 k-points) on 16 vCPUs (AMD EPYC), summing to 6.0 min.", "BoltzTraP2, band interpolation and Boltzmann transport (54 atoms, 84 bands, 56 irreducible k-points): 14 s on 4 vCPUs (Intel Xeon).", "BoltzTraP2, band interpolation and search for valleys (54 atoms, 84 bands, 56 irreducible k-points): 4 s on 4 vCPUs (Intel Xeon).", "Together these used 97 vCPU-minutes."]}}